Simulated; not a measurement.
{"formula": "Au2ZnBi", "space_group": "P2_1/m", "property": "optical response and colour of a metal", "method": {"name": "r²SCAN", "program": "dft", "known_error": "In our tests on 21 metals, its reflectance near 633 nm missed the measured one by 4 percentage points in the median, but by 19 to 28 in copper, TiN and AuAl₂, and in an earlier test by 38 in VN."}, "notes": ["The spectrum is that of independent particles, without local fields or spin–orbit coupling. The free electrons' damping isn't calculated, but taken as 0.1 eV. The transitions between bands are smeared by 0.1 eV, and their lifetimes, which would smooth peaks and dips, are left out.", "A reflectance is a flat surface's at normal incidence, and the colour is that of its mirror reflection in daylight. They and ε are means over polarisations. The film is free-standing and has that mean ε, and the sunlight is AM1.5G. The sphere is far smaller than the wavelength, and a value for a range is a mean over photon energy.", "r²SCAN puts the filled d bands of Au too high, so any transitions from them begin too low, in a true metal by some tenths of an eV.", "The lowest plasmon is taken as the first energy at which ε₁ rises through zero with an ε₂ under 2, or under 5 if that zero is sharp. The strongest peak of energy loss can lie far higher. Over 8 eV ε₁ often grazes zero, so the plasmon can be many eV wide, and another zero could have counted. Its energy hasn't been tested against measurement."], "values": {"unscreened_plasma_energy_of_free_electrons_eV": 6.18, "least_unscreened_plasma_energy_over_polarisations_eV": 5.83, "polarisation_of_plasmon_and_onset": "in the direction in which the crystal conducts best", "lowest_plasmon_eV": 11.44, "interband_onset_eV": null, "reflectance_percent": {"450 nm": 64, "550 nm": 69, "633 nm": 68, "650 nm": 68}, "permittivity_at_633_nm": {"ε1": -13, "ε2": 25}, "interband_ε2": {"0.5 eV": 95, "0.75 eV": 64, "1 eV": 49, "1.25 eV": 37, "1.5 eV": 29, "2 eV": 24, "3 eV": 14, "5 eV": 4.8}, "plasmonic_quality_−ε1/ε2_at_633_nm": 0.51, "colour_CIELAB": {"L*": 86, "a*": -1, "b*": 3, "C*": 3}, "sunlight_absorbed_by_an_opaque_piece_percent": 28, "daylight_through_a_10_nm_film_percent": 18, "width_of_hyperbolic_range_eV": 0.0, "absorption_of_a_small_sphere_in_water_um2_per_um3": {"400 to 700 nm": 13, "700 to 1350 nm": 3.3}, "mean_interband_ε2_from_800_to_2500_nm": 51}, "structure": {"cell": {"a": 5.567, "b": 4.324, "c": 7.201, "beta": 109.84}, "sites": [["Au", "2e", 0.1645, 0.25, 0.2383], ["Au", "2e", 0.2029, 0.25, 0.8439], ["Zn", "2e", 0.7011, 0.25, 0.9232], ["Bi", "2e", 0.7149, 0.25, 0.4166]], "relaxed_in": "r²SCAN", "starting_structure": "a calculated one from the Alexandria database"}, "ground_state": {"method": "r²SCAN", "program": "dft", "energy_above_hull_meV_per_atom": 47, "magnetic_order": "none"}, "notes_on_the_results": {"notes": ["The free electrons' plasma energy is 6.18 eV (6.6 along b, 6.1 at 7° from c and 5.8 nearly perpendicular to the bc plane). The plasmon is given for light polarised in the direction in which the crystal conducts best. With the transitions between bands, the lowest plasmon lies at 11.44 eV, where that polarisation's ε₁ rises through zero and ε₂, with the free electrons' part, is 1.2.", "For light polarised in the direction in which the crystal conducts best, the ε₂ of the transitions between bands is already over 1 at 0.3 eV, the lowest energy that is looked at, so no onset is given. A clear window, in which it stays under 1 just above the plasmon, is looked for only where the plasmon lies under 5 eV.", "At 633 nm, depending on the polarisation, the reflectance runs from 66 to 69%, a contrast of 3 points.", "The absorption of a small sphere of it in water has no strong, clear peak between 0.5 and 5 eV, but rises to 112 μm² per μm³ by 5 eV. The sphere's plasmon needs ε₁ near −3.5 and a small ε₂."]}, "run_times": {"this_property": ["r²SCAN single point with independent-particle optics (8 atoms, 360 k-points, 115 bands, k·p interpolation between the k-points): 90 s on 4 vCPUs (AMD EPYC)."]}}